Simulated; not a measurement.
{"formula": "CuMnO2", "space_group": "C2/m", "property": "relaxed structure and ground state", "method": {"name": "r²SCAN", "program": "VASP 6.6.1", "in_general": "The crystal is relaxed with density functional theory in VASP, a plane-wave PAW code, using r²SCAN, a meta-GGA functional, with spin. DFT starts from a learned potential's guess (PET-MAD or PET-OMat) where that lies near the starting structure, and from the starting structure too where the guess goes far. A few collinear magnetic orders are tried wherever a moment survives, and the relaxation keeps the starting symmetry unless such an order lowers it. All this is at 0 K, for perfectly ordered crystals, without zero-point energy, spin–orbit coupling, a Hubbard U or long-range dispersion forces. VASP gives the energies, forces and stresses, and our own optimiser moves the atoms and the cell, with the stress corrected for the finite cutoff.", "caveats": ["r²SCAN binds monovalent Cu in oxides too weakly against divalent Cu and the metal, by about 0.1 eV for each Cu atom in our test against measurement. So it makes Cu₂O unstable against CuO and Cu, though the real one is stable."]}, "notes": ["r²SCAN binds monovalent Cu in oxides too weakly against divalent Cu and the metal, by about 0.1 eV for each Cu atom in our test against measurement. So it makes Cu₂O unstable against CuO and Cu, though the real one is stable."], "structure": {"cell": {"a": 5.592, "b": 2.874, "c": 5.88, "beta": 104.1}, "sites": [["Cu", "2a", 0, 0, 0], ["Mn", "2d", 0, 0.5, 0.5], ["O", "4i", 0.092, 0, 0.3201]], "relaxed_in": "r²SCAN", "starting_structure": "a calculated one from the Materials Project", "before_relaxation": {"space_group": "C2/m", "cell": {"a": 5.575, "b": 2.893, "c": 5.875, "beta": 103.97}, "sites": [["Cu", "2a", 0, 0, 0], ["Mn", "2d", 0, 0.5, 0.5], ["O", "4i", 0.095, 0, 0.32]]}}, "values": {"volume_Å3_per_atom": 11.46, "density_g_per_cm3": 5.45, "formation_energy_eV_per_atom": -1.526, "cohesive_energy_eV_per_atom": 4.71, "band_gap_eV": 0.88, "least_direct_gap_eV": 1.1, "magnetic_order": "antiferromagnetic", "net_spin_moment_μB_per_formula_unit": 0.0, "largest_atomic_spin_moment_μB": 3.27}, "notes_on_the_results": {"notes": ["Relaxed CuMnO₂: space group C2/m, 4 atoms in the primitive cell, 11.46 Å³ per atom, 5.45 g/cm³", "Neighbours: Cu has 2 O at 1.83 Å (180° apart) and 2 Cu at 2.87 Å. Mn has 6 O (4 at 1.93 and 2 at 2.27 Å) [MnO₆ octahedron, uneven bonds, angles 83 to 97°]. O has 1 Cu at 1.83 Å and 3 Mn (2 at 1.93 and 1 at 2.27 Å). The shortest Mn–Mn distance is 2.87 Å and Cu–Mn 3.27 Å.", "Formation energy: −1.526 eV per atom, from fcc Cu (space group Fm-3m), antiferromagnetic δ-Mn (space group Im-3m, lower in r²SCAN than its usual form) and O₂ molecules.", "Magnetism: antiferromagnetic, with no net moment. Spins are opposed in all of the Mn–Mn pairs at 2.87 Å and in half at 3.14 Å. The spins form alternating (110) layers, 2.5 Å apart. The moments within atomic spheres, whose radii are about 0.4 of each atom's shortest bond and so grow with it, are Mn ±3.27, O ±0.04 μB.", "This is the lowest state found from nine collinear starts. On the structure relaxed from parallel spins, rougher runs with fewer k-points give the states these energies in meV per Mn, by the share of Mn–Mn pairs that are opposed: all at 2.89 Å, half at 3.15 Å, all at 5.60 Å and all at 5.86 Å, −46; this order (all at 2.89 Å, half at 3.15 Å, all at 5.60 Å and none at 5.86 Å), −45; all at 2.89 Å, half at 3.15 Å, none at 5.60 Å and none at 5.86 Å, −43; all at 2.89 Å, half at 3.15 Å, none at 5.60 Å and all at 5.86 Å, −43; parallel, 0. With each relaxed and with the full k-points, this state lies 49 meV per Mn below parallel spins. The order that is lowest in the list ends 0.2 meV per Mn above this one. The list leaves out further states, from −2.5 up.", "This order strains the crystal by up to 0.3%, which is averaged out in the structure above.", "Band gap (r²SCAN): 0.88 eV, indirect. The least direct gap is 1.10 eV. That is in the zone of the magnetic cell, which is twice as large as the crystal's primitive cell and folds its bands."]}, "run_times": {"this_calculation": ["VASP, r²SCAN single point, 15 runs (spin-polarised): from 56 s (4 atoms, 120 k-points, light settings) to 14 min (16 atoms, 48 k-points, light settings) on 4 vCPUs, summing to 66 min.", "VASP, r²SCAN single point, 2 runs (8 atoms, 240 k-points, spin-polarised): 3.4 min each on 16 vCPUs (AMD EPYC).", "The learned potential PET-OMat, finite-difference Hessian to precondition DFT's relaxation, 3 runs: from 7 s (4 atoms) to 8 s (8 atoms) on 4 vCPUs (AMD EPYC), summing to 23 s.", "VASP, r²SCAN relaxation, 3 runs (spin-polarised): from 97 s (4 atoms, 192 k-points, 3 steps) to 1.9 min (8 atoms, 112 k-points, 2 steps) on 16 vCPUs, summing to 5.3 min.", "VASP, r²SCAN single point with band energies (8 atoms, 240 k-points, bands at 814 k-points, spin-polarised): 18 min on 16 vCPUs (AMD EPYC).", "Together these used 12 vCPU-hours."]}}